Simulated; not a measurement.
{"formula": "Cu2Ga2Se3S", "space_group": "C2", "property": "point defect", "of": {"defect": "Mg on Cu's site"}, "method": {"name": "r²SCAN supercell at one k-point, searched from several starting structures in PBEsol, corrected for its size, and set against HSE06's band edges", "program": "VASP 6.6.1, with our DFT code for the band edges and the permittivity, and pydefect 0.10.1 for the correction", "known_error": "Twenty donors' levels were 0.15 eV from measured ones on average, but the seven deeper than 0.1 eV were 0.4 off and the worst 1.4; formation energies were 0.5 eV off for Schottky and Frenkel pairs, nearly all in halides, and a like calculation of neutral oxygen vacancies was 0.8 eV off."}, "notes": ["Charges from +1 to −1 were calculated, in a supercell of 48 atoms whose images lie 10.3 Å apart. There, at one mean-value k-point, away from Γ, VASP relaxed eight defect structures with PBEsol, and then, with r²SCAN, the best at each charge that the defect held. A relaxation stops, often at its first step in the second functional, once it is predicted to gain under 4 meV more in the first or 8 meV in the second, and that gain is counted. One that runs out of steps may have up to 50 meV left. The size correction (after Kumagai and Oba) uses a static permittivity of 11.0 to 11.8 by axis.", "Only the nearest neighbours are listed, so longer bonds may be left out.", "The remaining notes are on the crystal's structure and ground state.", "r²SCAN puts Cu's and Ag's filled d levels too high, so such a compound's gap is typically 0.6 to 1.1 eV too narrow, and can close."], "caution": "Some of these results are doubtful; see the notes after them.", "structure": {"cell": {"a": 12.236, "b": 5.542, "c": 5.526, "beta": 116.53}, "sites": [["Cu", "4c", 0.1177, 0, 0.8518], ["Ga", "4c", 0.1232, 0.4804, 0.3787], ["Se", "2a", 0, 0.7396, 0], ["Se", "4c", 0.2502, 0.735, 0.7568], ["S", "2b", 0, 0.2409, 0.5]], "relaxed_in": "r²SCAN", "starting_structure": "a calculated one from the Open Quantum Materials Database"}, "values": {"stable_charges": null, "transition_levels": null, "formation_energy_with_fermi_level_at_valence_band_top_eV": null, "formation_energy_with_fermi_level_in_mid_gap_eV": null}, "ground_state": {"method": "r²SCAN", "program": "our DFT code", "energy_above_hull_meV_per_atom": 4, "magnetic_order": "none"}, "notes_on_the_results": {"notes": ["The band edges are HSE06's, by our DFT code, 1.5 eV apart. Aligned by the mean electrostatic potential, HSE06's valence-band top lies 0.61 eV below r²SCAN's, and its conduction-band bottom 0.20 eV above r²SCAN's, whose gap is 0.73 eV with the supercell's settings. Unless it is said below, a deep level stays put while those edges move, so its depth changes by that edge's shift.", "The defect's levels aren't settled, since at a charge of −1 the whole cell rearranged. Started from the same rearrangement, the perfect supercell gains nothing that matters in PBEsol, so the rearrangement is the defect's own, and reaches too far for this cell.", "The study goes on without counting those runs of the defect, so none of the numbers below is settled. That leaves no calculated state at a charge of −1, though one there may be stable. It may lie far lower, so any formation energy below may be far too high, and any charge beyond those that were calculated is a guess. As the Fermi level rises through the gap, the defect's charge goes from +1 to 0. (+1/0) is shallow: no deeper state of its electron was found, and a hydrogen-like model with a calculated band mass of 0.13 free-electron masses binds it by roughly 0.013 eV.", "At a charge of +1, it has 1 S at 2.42 Å and 3 Se at 2.52 Å, where Cu had 1 S at 2.27 Å and 3 Se at 2.42 Å.", "Formation energy, not settled: 0.57 eV with the Fermi level in mid-gap (−0.20 eV at the valence-band top and 1.33 eV at the conduction-band bottom), under the conditions of growth that favour the defect most, with chemical potentials, counted from the elements at 0 K, of −2.17 eV for Mg and 0.00 eV for Cu, in equilibrium with solid CuGaSe₂ from the Materials Project, solid GaSe from the Materials Project and solid MgS from the Materials Project. Where the energy is below zero, the defect would form until it had moved the Fermi level. These energies put the crystal 4 meV per atom above its competing phases of other formulas, which is within the functional's error, so it is taken as level with them, which narrows the chemical potentials' range or fixes them.", "At a charge of −1 at least one starting structure didn't settle, or rearranged the whole cell, and is left out. At a charge of −1 the extra electrons spread widely from each of the search's usual starting structures that settled in PBEsol, whose conduction band lies too low. So four distorted starting structures were relaxed again at a k-point where that band lies 0.36 eV higher. The lowest structure that kept those electrons localised is the best at that charge back at the usual k-point, but its distortion reaches too far for this cell. A DX centre isn't ruled out.", "These further numbers aren't settled. A state at a charge of −1 isn't counted, since the whole cell rearranged. If it is counted, then by r²SCAN's own states, at +1 and −1, the uncounted state at a charge of −1 misses being stable by 0.70 eV."]}, "run_times": {"this_property": ["Our DFT code, r²SCAN single point (8 atoms, 60 k-points): 14 s on 4 vCPUs (AMD EPYC).", "Our DFT code, HSE06 single point (8 atoms, 5×5×5 k-mesh): 1.7 min on 16 vCPUs (AMD EPYC).", "Our DFT code, r²SCAN single point with band energies (8 atoms, 135 k-points, bands at 4 k-points): 16 s on 4 vCPUs (AMD EPYC).", "Our DFT code, r²SCAN DFPT Γ-point phonons, permittivity and Born charges with their ground state (8 atoms, 245 k-points, further k-points of its own for the field's response): 2.4 min on 16 vCPUs (AMD EPYC).", "pydefect, finite-size charge corrections, 10 runs: 1 to 3 s each on 4 vCPUs (AMD EPYC), summing to 19 s.", "Its runs, timed or not, include those on the perfect crystal, and any on an element, but not those behind its hull of competing phases."]}}